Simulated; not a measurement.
{"fragment": "cyclo[C(CH3)(SiH2)CHCHCHCH]", "formula": "SiC6H9", "face": "ZrSi₂(021)", "about": "Part of a network of reactions for the thermal atomic layer deposition of ZrSi2 on itself. The slab was cut from the crystal at rev-vdW-DF2's lattice (a = 3.698, b = 14.789, c = 3.674 Å), and is 8.9 Å thick, with its lowest 56% of atoms held and Si outermost. In rev-vdW-DF2 it had the lowest surface energy, by only 2.8%, of 36 endings of 9 low-index faces that aren't polar, each in its smallest cell, at chemical potentials midway between those of the film's equilibria with its two neighbouring solids. In rev-vdW-DF2's tests of this slab with Cl, CO and an adatom, a finer k-mesh than the energies' moved an energy of adsorption by up to 0.02 eV (1.3%), a wider cell (where the site was the same) by 0.03 eV (2.3%), and more held layers by 0.10 eV (7.1%), where the percentages are of those energies' mean size. By rev-vdW-DF2's static energies this ending would take up more Si even at the film's Si-poor limit, so a lone fragment here binds to a face that would probably be partly covered.", "method": "Plane-wave PAW DFT. rev-vdW-DF2 made the structures and vibrations, from starts that learned potentials proposed, and r²SCAN+rVV10, optB88-vdW and RPBE are single points on those structures. optB88-vdW is close kin to rev-vdW-DF2, so their agreement shows little, and RPBE has no dispersion, so it binds large fragments too weakly. A star marks what is adsorbed. Each fragment is alone in its cell on a clean face, where a film that grows is crowded and rough. Energies are electronic, with no zero-point energy unless they say so. The slab is Zr18Si36, with its lowest 30 atoms held, in a cell of 0.92 nm² by 27.5 Å, with a dipole correction. Its k-mesh is 2×2 shifted for structures and 3×3 for energies, which are extrapolated from a Gaussian smearing of 0.2 eV. Each energy had a search for lower electronic states. rev-vdW-DF2's also tested for a magnet, and the other methods have spin only where it found one. Free molecules and solids were relaxed in rev-vdW-DF2 too, in cells and meshes of their own, and each method has one cutoff for them and the slab. Atoms count as bonded within 1.22 times the sum of their covalent radii plus 0.1 Å, and hollows of different stacking aren't told apart. Wavenumbers are with the slab held still, so by the reduced mass the stretch of a bond to one of its atoms is too low, by up to about half where that atom is much the lighter.", "search": "The learned potential PET-MAD relaxed 112 starts, which were made by docking it at random sites. It then tried 96 changes to the lowest. Another learned potential relaxed 144 more starts. DFT relaxed 5 of the proposed structures.", "known_errors": ["Against 9 binding energies of H, O and small molecules on Ru, Rh and Ir, derived from measurements, the mean absolute error was 0.33 eV (29% of the mean size) in rev-vdW-DF2, 0.49 (43%) in r²SCAN+rVV10, 0.33 (29%) in optB88-vdW and 0.29 (25%) in RPBE. In rev-vdW-DF2, all of them were too strong. RPBE's error is mostly that of NH₃ and two alkanes, which it binds too weakly or not at all. In rev-vdW-DF2, 7 differences between them of over 0.2 eV (0.61 on average) were 25% off, and 100% had the right sign. So rev-vdW-DF2 missed our pass mark (0.2 eV and 25%, with differences under 50% off and 85% right in sign). Trends between faces are barely tested. No measured case had a halogen, a precursor or a large ligand, or was on Mo or a compound.", "A random 75 early fragments were searched again, about three times as hard and from another seed. In rev-vdW-DF2 that found a state over 0.1 eV lower (3% of a mean formation energy) in 6 of them, by at most 0.8 eV. The larger ones among them had had about 50 to 65 starts on PET-MAD, where later ones have 112."], "first_starts_that_became_something_else_on_PET-MAD": {"[CH3][C]12[CH][CH][CH][CH]1[SiH2]2*": 10, "(MeCp)* + SiH2*": 5, "cyclo[C(CH3)CH(SiH2)CHCHCH]*": 1, "[CH3][C]1([SiH2])[CH]2[CH][CH][CH]21*": 1, "others": 3}, "formation_energy_eV": {"reaction": "6 CH4(g) + SiH4(g) → cyclo[C(CH3)(SiH2)CHCHCHCH]* + 9.5 H2(g)", "rev-vdW-DF2": 4.95, "r²SCAN+rVV10": 5.64, "optB88-vdW": 5.03, "RPBE": 7.3, "range": "2.35 eV, 41% of their mean size (0.69 eV without RPBE)", "signs": "agree"}, "in_rev-vdW-DF2": {"bonded": "Si to 1 Si and 1 Zr; H to 1 Zr (×2); C to 1 Si and 1 Zr; C to 1 Si", "bonds_to_the_slab_Å": {"Si6–Si(s)": [2.31], "Si6–Zr(s)": [2.94], "H7–Zr(s)": [2.14], "C9–Si(s)": [2.03], "C9–Zr(s)": [2.63], "H10–Zr(s)": [2.3], "C11–Si(s)": [2.05]}, "own_bonds_Å": {"C1–C5": 1.55, "C5–Si6": 1.93, "Si6–H7": 1.56, "Si6–H8": 1.5, "C5–C9": 1.55, "C9–C11": 1.5, "C11–C13": 1.45, "C5–C15": 1.51, "C13–C15": 1.35}, "bader_charge_e": -1.01, "bader_charges_e": {"C1": 0.01, "C5": -0.57, "Si6": 1.7, "C9": -0.54, "C11": -0.39, "C13": -0.02, "C15": -0.06}, "work_function_eV": {"clean": 4.95, "with_it": 3.97}, "d_band_centre_of_the_bonded_atoms_when_clean_eV": 1.31, "largest_move_of_a_slab_atom_Å": 0.22, "wavenumbers_cm-1": "76 95 127 165 199 217 229 263 290 336 356 429 472 545 553 656 715 736 748 784 801 835 893 912 935 986 1018 1050 1079 1095 1109 1133 1162 1260 1326 1348 1432 1437 1536 1727 2123 2719 2913 2980 2999 3013 3088 3114", "poses_and_their_eV_above_it_on_the_structures_mesh": [["Si to 1 Si and 1 Zr; H to 1 Zr (×2); C to 1 Si and 1 Zr; C to 1 Si", 0.0], ["Si to 1 Si and 1 Zr; H to 1 Zr", 0.21], ["Si to 1 Si and 1 Zr; H to 1 Zr (×2); C to 1 Si and 1 Zr; C to 1 Si", 0.27], ["Si to 1 Si and 1 Zr; H to 1 Zr; C to 1 Si; C to 1 Zr (×3)", 0.29]], "structure_Å": "C1 0.00 0.00 3.07; H2 -0.76 0.63 2.58; H3 -0.51 -0.83 3.59; H4 0.52 0.61 3.83; C5 1.00 -0.57 2.04; Si6 1.97 0.95 1.34; H7 0.92 2.07 1.06; H8 2.71 1.54 2.51; C9 0.25 -1.53 1.08; H10 -0.87 -1.43 1.14; C11 0.73 -2.92 1.41; H12 0.04 -3.77 1.42; C13 1.82 -2.77 2.37; H14 2.40 -3.62 2.75; C15 2.00 -1.48 2.70; H16 2.76 -1.10 3.39; Zr(s) 0.92 2.27 -1.07; Si(s) 3.25 0.66 -0.56; Zr(s) -1.10 -0.80 -1.06; Si(s) 1.19 -2.35 -0.51"}, "run_times": ["a search for a fragment's poses with the learned potential PET-MAD (70 atoms): 634 s on 16 vCPUs (Intel Xeon).", "relaxations with a learned potential, and not DFT (70 atoms): 28 s on one shared H100.", "rev-vdW-DF2 relaxation of a slab, 6 runs (54 to 70 atoms): 18 to 187 s each on 16 vCPUs (AMD EPYC, Intel Xeon).", "rev-vdW-DF2 single point on a slab, with a search for lower electronic states, 3 runs (54 to 70 atoms): 10 to 330 s each on 16 vCPUs (AMD EPYC, Intel Xeon).", "r²SCAN+rVV10 single point on a slab, with a search for lower electronic states, 2 runs (54 to 70 atoms): 56 to 227 s each on 16 vCPUs (AMD EPYC, Intel Xeon).", "optB88-vdW single point on a slab, with a search for lower electronic states, 2 runs (54 to 70 atoms): 23 to 75 s each on 16 vCPUs (AMD EPYC, Intel Xeon).", "RPBE single point on a slab, with a search for lower electronic states, 2 runs (54 to 70 atoms): 28 to 42 s each on 16 vCPUs (Intel Xeon).", "rev-vdW-DF2 force constants of an adsorbate by finite differences in the DFT code, 3 runs (70 atoms): 224 to 318 s each on 16 vCPUs (AMD EPYC)."]}